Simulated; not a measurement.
{"series": "A metal's adatom takes a ligand from the terrace and desorbs (the metal and its face: Pt on Pt(111); the element that it takes: F; the atoms of that element that it already has: 2; its other ligands, which are O atoms: 0)", "what_changes": "the atoms of that element on the cell's terrace", "about": "These values are gathered from the members' own records, and the series may have further members that aren't given here. A pair of members is compared in the methods that have both. The methods disagree on it if two put it in opposite orders, each by more than any stated margin, and it's otherwise too close to tell if one is within that margin. Signs are counted likewise. A percentage is null where the mean size is within the margin. Agreement between methods doesn't show that they're right.", "quantities": [{"quantity": "the barrier to the ligand's uptake, from the lowest earlier minimum, in eV", "methods_and_checks": ["Plane-wave PAW DFT on slabs in the DFT code, with no zero-point terms. A learned potential proposed the structures, r²SCAN+rVV10 converged them, and any other method is a single point on those. This sort of step hasn't been checked against measurements. In a related check of 14 measured bonds of H, O, Cl and I atoms to metals, r²SCAN+rVV10 overbound by a mean 12% (28% in the four with a halogen), where RPBE erred by 5%. RPBE has no dispersion term, so can put a state that dispersion binds, as it does a large adsorbed molecule, far too high. The methods' agreement is therefore also counted without it. Each member's path starts from just one arrangement. So a difference of several tenths of an eV, or as much as a barrier itself, may only reflect the side from which the ligand comes, or a missed path."], "members": [{"member": "1", "note": "Its own record lists a doubt. ", "r²SCAN+rVV10": 0.68, "rev-vdW-DF2": 0.61, "RPBE": 0.65}, {"member": "4", "note": "Its own record lists a doubt.", "r²SCAN+rVV10": 0.71, "rev-vdW-DF2": 0.66, "RPBE": 0.73}], "agreement": {"margin": 0.03, "all methods but RPBE": {"on_each_member's_sign": {"agree": 2, "disagree": 0}, "on_each_pair's_order": {"agree": 0, "disagree": 0, "too_close_to_tell": 1}}, "all methods": {"on_each_member's_sign": {"agree": 2, "disagree": 0}, "on_each_pair's_order": {"agree": 0, "disagree": 0, "too_close_to_tell": 1}}, "rev-vdW-DF2 against r²SCAN+rVV10": {"on_each_member's_sign": {"agree": 2, "disagree": 0}, "on_each_pair's_order": {"agree": 0, "disagree": 0, "too_close_to_tell": 1}, "mean_difference": -0.06, "mean_absolute_difference_as_percent_of_the_mean_size": 8.6, "mean_absolute_difference_in_changes_between_members_as_percent_of_their_mean_size": null}, "RPBE against r²SCAN+rVV10": {"on_each_member's_sign": {"agree": 2, "disagree": 0}, "on_each_pair's_order": {"agree": 0, "disagree": 0, "too_close_to_tell": 1}, "mean_difference": -0.005, "mean_absolute_difference_as_percent_of_the_mean_size": 3.6, "mean_absolute_difference_in_changes_between_members_as_percent_of_their_mean_size": null}}}, {"quantity": "the reaction energy of the ligand's uptake, to the lowest adsorbed product found, in eV", "methods_and_checks": ["Plane-wave PAW DFT on slabs in the DFT code, with no zero-point terms. A learned potential proposed the structures, r²SCAN+rVV10 converged them, and any other method is a single point on those. This sort of step hasn't been checked against measurements. In a related check of 14 measured bonds of H, O, Cl and I atoms to metals, r²SCAN+rVV10 overbound by a mean 12% (28% in the four with a halogen), where RPBE erred by 5%. RPBE has no dispersion term, so can put a state that dispersion binds, as it does a large adsorbed molecule, far too high. The methods' agreement is therefore also counted without it."], "members": [{"member": "1", "note": "Its own record lists a doubt.", "r²SCAN+rVV10": -0.3, "rev-vdW-DF2": -0.38, "RPBE": -0.51}, {"member": "4", "note": "Its own record lists a doubt.", "r²SCAN+rVV10": -0.2, "rev-vdW-DF2": -0.3, "RPBE": -0.45}], "agreement": {"margin": 0.03, "all methods but RPBE": {"on_each_member's_sign": {"agree": 2, "disagree": 0}, "on_each_pair's_order": {"agree": 1, "disagree": 0}}, "all methods": {"on_each_member's_sign": {"agree": 2, "disagree": 0}, "on_each_pair's_order": {"agree": 1, "disagree": 0}}, "rev-vdW-DF2 against r²SCAN+rVV10": {"on_each_member's_sign": {"agree": 2, "disagree": 0}, "on_each_pair's_order": {"agree": 1, "disagree": 0}, "mean_difference": -0.09, "mean_absolute_difference_as_percent_of_the_mean_size": 36.0, "mean_absolute_difference_in_changes_between_members_as_percent_of_their_mean_size": 20.0}, "RPBE against r²SCAN+rVV10": {"on_each_member's_sign": {"agree": 2, "disagree": 0}, "on_each_pair's_order": {"agree": 1, "disagree": 0}, "mean_difference": -0.23, "mean_absolute_difference_as_percent_of_the_mean_size": 92.0, "mean_absolute_difference_in_changes_between_members_as_percent_of_their_mean_size": 40.0}}}, {"quantity": "the desorption energy of the lowest adsorbed product found, in eV", "methods_and_checks": ["Plane-wave PAW DFT on slabs in the DFT code, with no zero-point terms. A learned potential proposed the structures, r²SCAN+rVV10 converged them, and any other method is a single point on those. This sort of step hasn't been checked against measurements. In a related check of 14 measured bonds of H, O, Cl and I atoms to metals, r²SCAN+rVV10 overbound by a mean 12% (28% in the four with a halogen), where RPBE erred by 5%. RPBE has no dispersion term, so can put a state that dispersion binds, as it does a large adsorbed molecule, far too high. The methods' agreement is therefore also counted without it."], "members": [{"member": "1", "note": "Its own record lists a doubt.", "r²SCAN+rVV10": 3.87, "rev-vdW-DF2": 3.4, "RPBE": 2.22}, {"member": "4", "note": "Its own record lists a doubt.", "r²SCAN+rVV10": 3.75, "rev-vdW-DF2": 3.25, "RPBE": 1.94}], "agreement": {"margin": 0.03, "all methods but RPBE": {"on_each_member's_sign": {"agree": 2, "disagree": 0}, "on_each_pair's_order": {"agree": 1, "disagree": 0}}, "all methods": {"on_each_member's_sign": {"agree": 2, "disagree": 0}, "on_each_pair's_order": {"agree": 1, "disagree": 0}}, "rev-vdW-DF2 against r²SCAN+rVV10": {"on_each_member's_sign": {"agree": 2, "disagree": 0}, "on_each_pair's_order": {"agree": 1, "disagree": 0}, "mean_difference": -0.485, "mean_absolute_difference_as_percent_of_the_mean_size": 12.7, "mean_absolute_difference_in_changes_between_members_as_percent_of_their_mean_size": 25.0}, "RPBE against r²SCAN+rVV10": {"on_each_member's_sign": {"agree": 2, "disagree": 0}, "on_each_pair's_order": {"agree": 1, "disagree": 0}, "mean_difference": -1.73, "mean_absolute_difference_as_percent_of_the_mean_size": 45.4, "mean_absolute_difference_in_changes_between_members_as_percent_of_their_mean_size": 133.3}}}, {"quantity": "the reaction energy, to the product in the gas, in eV", "methods_and_checks": ["Plane-wave PAW DFT on slabs in the DFT code, with no zero-point terms. A learned potential proposed the structures, r²SCAN+rVV10 converged them, and any other method is a single point on those. This sort of step hasn't been checked against measurements. In a related check of 14 measured bonds of H, O, Cl and I atoms to metals, r²SCAN+rVV10 overbound by a mean 12% (28% in the four with a halogen), where RPBE erred by 5%. RPBE has no dispersion term, so can put a state that dispersion binds, as it does a large adsorbed molecule, far too high. The methods' agreement is therefore also counted without it."], "members": [{"member": "1", "note": "Its own record lists a doubt.", "r²SCAN+rVV10": 3.57, "rev-vdW-DF2": 3.02, "RPBE": 1.7}, {"member": "4", "note": "Its own record lists a doubt.", "r²SCAN+rVV10": 3.54, "rev-vdW-DF2": 2.96, "RPBE": 1.48}], "agreement": {"margin": 0.03, "all methods but RPBE": {"on_each_member's_sign": {"agree": 2, "disagree": 0}, "on_each_pair's_order": {"agree": 0, "disagree": 0, "too_close_to_tell": 1}}, "all methods": {"on_each_member's_sign": {"agree": 2, "disagree": 0}, "on_each_pair's_order": {"agree": 0, "disagree": 0, "too_close_to_tell": 1}}, "rev-vdW-DF2 against r²SCAN+rVV10": {"on_each_member's_sign": {"agree": 2, "disagree": 0}, "on_each_pair's_order": {"agree": 0, "disagree": 0, "too_close_to_tell": 1}, "mean_difference": -0.565, "mean_absolute_difference_as_percent_of_the_mean_size": 15.9, "mean_absolute_difference_in_changes_between_members_as_percent_of_their_mean_size": null}, "RPBE against r²SCAN+rVV10": {"on_each_member's_sign": {"agree": 2, "disagree": 0}, "on_each_pair's_order": {"agree": 0, "disagree": 0, "too_close_to_tell": 1}, "mean_difference": -1.96, "mean_absolute_difference_as_percent_of_the_mean_size": 55.3, "mean_absolute_difference_in_changes_between_members_as_percent_of_their_mean_size": null}}}]}